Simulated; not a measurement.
{"formula": "Ni3SiS4", "space_group": "C2", "property": "plasma frequency and Fermi velocity", "method": {"name": "r²SCAN", "program": "The DFT code and BoltzTraP2 26.3.1", "known_error": "In our tests on 28 metals, its plasma frequencies missed the measured ones by 13% in the median and were mostly too high, most of all in the magnets Fe and FeSn, at 1.7 and 2.6 times the measured."}, "notes": ["BoltzTraP2 interpolated the bands from 1667 irreducible k-points. The sums over the Fermi surface are at 300 K, without spin–orbit coupling. The plasma frequency is Drude's, unscreened. All electrons are taken to have one mean free path λ, which isn't calculated. Correlations that make electrons heavier are left out.", "These are the figures of the magnetic order that is given, and can change much with that order.", "The remaining notes are on the crystal's structure and ground state.", "Without a U, r²SCAN can turn an insulating sulfide or selenide with moments into a metal, as r²SCAN did GaV₄S₈ in our tests, though most such metals had no gap in HSE06 either.", "r²SCAN can give a metal moments that are too large, or that the real one lacks, and can choose the wrong order."], "caution": "Some of these results are doubtful; see the notes after them.", "values": {"plasma_frequency_eV": 0.65, "rms_fermi_velocity_1e5_m_per_s": 1.25, "resistivity_times_mean_free_path_1e-16_ohm_m2": 162, "lowest_plasma_frequency_eV": 0.37, "highest_plasma_frequency_eV": 0.97, "resistivity_times_mean_free_path_along_best_axis_1e-16_ohm_m2": 81.9, "resistivity_times_mean_free_path_along_worst_axis_1e-16_ohm_m2": 361}, "structure": {"cell": {"a": 11.223, "b": 5.05, "c": 5.179, "beta": 114.81}, "sites": [["Ni", "2a", 0, 0, 0], ["Ni", "4c", 0.2498, 0.9662, 0.7604], ["Si", "2b", 0, 0.4954, 0.5], ["S", "4c", 0.1214, 0.2501, 0.8521], ["S", "4c", 0.1232, 0.7351, 0.3664]], "relaxed_in": "r²SCAN", "starting_structure": "a calculated one from the Open Quantum Materials Database"}, "ground_state": {"method": "r²SCAN", "program": "dft", "energy_above_hull_meV_per_atom": 75, "magnetic_order": "antiferromagnetic"}, "notes_on_the_results": {"notes": ["The plasma frequency is 0.97 eV at 4° from a, 0.44 along b and 0.37 at 4° from the normal to the ab plane, with a root mean square of 0.65. On their own k-mesh, these sums have 0.17 states per eV and atom at the Fermi level.", "The resistivity times λ is 81.9 × 10⁻¹⁶ Ω m² at 4° from a, 278 along b and 361 at 4° from the normal to the ab plane, with a harmonic mean of 162.", "In this method it has few carriers, whose number rests on a slight overlap of the bands, so these figures are only rough.", "The remaining notes are on the crystal's structure and ground state.", "The crystal's relaxation began in space group I-42m with 8 atoms in the primitive cell, and didn't keep that symmetry.", "Against the structure on which the magnetic orders were first compared, the lowest one's relaxation strains the crystal by up to 3.1% and shifts atoms by up to 0.12 Å."]}, "run_times": {"this_property": ["r²SCAN single point with band energies, 11 runs (16 atoms, 500 k-points, spin-polarised): from 52 s (bands at 82 k-points) to 2.1 min (bands at 320 k-points) on 16 vCPUs (AMD EPYC), summing to 17 min.", "BoltzTraP2, band interpolation and Boltzmann transport, 4 runs (16 atoms, 12 bands): from 5 s (82 irreducible k-points) to 23 s (1,667 irreducible k-points) on 4 vCPUs (AMD EPYC), summing to 41 s.", "Together these used 4.5 vCPU-hours."]}}